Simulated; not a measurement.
{"formula": "Bi2Ti4O11", "space_group": "C2/c", "property": "point defect", "of": {"defect": "Cl on O's site", "site": ["O", "8f", 0.1839, 0.259, 0.7228]}, "method": {"name": "HSE06 supercell at one k-point, with the atoms held where r²SCAN left them after a search in PBEsol, and corrected for its size", "program": "VASP 6.6.1, with our DFT code for the band gap and the permittivities, and pydefect 0.10.1 for the correction"}, "notes": ["Only the nearest neighbours are listed, so longer bonds may be left out."], "caution": "Some of these results are doubtful; see the notes after them.", "structure": {"cell": {"a": 14.673, "b": 3.805, "c": 15, "beta": 93.01}, "sites": [["Bi", "8f", 0.1788, 0.1717, 0.3197], ["Ti", "8f", 0.0522, 0.2508, 0.6403], ["Ti", "8f", 0.1464, 0.26, 0.0171], ["O", "4e", 0, 0.7718, 0.25], ["O", "8f", 0.054, 0.2496, 0.9254], ["O", "8f", 0.0786, 0.2519, 0.1285], ["O", "8f", 0.1376, 0.2469, 0.5345], ["O", "8f", 0.1839, 0.259, 0.7228], ["O", "8f", 0.2308, 0.2335, 0.9171]], "relaxed_in": "r²SCAN", "starting_structure": "a measured one from the Crystallography Open Database"}, "values": {"host_band_gap_eV": 3.6, "stable_charges": [1, 0], "transition_levels": [{"charges": "+1/0", "above_valence_band_eV": 3.6, "below_conduction_band_eV": 0.0, "kind": "shallow donor"}]}, "ground_state": {"method": "r²SCAN", "program": "our DFT code", "energy_above_hull_meV_per_atom": 0, "magnetic_order": "none"}, "notes_on_the_results": {"notes": ["Charges from +1 to −1 were calculated, in a supercell of 102 atoms whose images lie 9.3 Å apart. There, at one mean-value k-point, away from Γ, VASP relaxed twelve defect structures with PBEsol, and then, with r²SCAN, the best at each charge that the defect held. A relaxation stops, often at its first step in the second functional, once it is predicted to gain under 4 meV more in the first or 8 meV in the second, and that gain is counted. One that runs out of steps may have up to 50 meV left. The size correction (after Kumagai and Oba) uses a static permittivity of 28 to 72 by axis. Of three sites it is on the one that is lowest at a charge of +1, by 0.51 and 1.43 eV in PBEsol. Its other charges were started only there, and on another site its levels may differ. Of the six sites that O has, only three were calculated.", "VASP then ran HSE06 on two of the defect's structures and on the perfect cell, with the atoms held. Those are the states that were stable in r²SCAN or might become so, and the hybrid hasn't tested any other charge. The valence-band top is the perfect cell's highest level, moved by r²SCAN's step from its k-point to the true top, and the gap of 3.6 eV is HSE06's by our DFT code. These values leave out spin–orbit coupling, which hardly changes the ground state's gap.", "As the Fermi level rises through the gap, the defect's charge goes from +1 to 0. (+1/0) is shallow: no deeper state of its electron was found, and a hydrogen-like model with a calculated band mass of 1.4 free-electron masses binds it by under 0.01 eV. No negative state was found to be stable in the gap.", "Counting from the valence-band top, the study from r²SCAN's energies, in the same gap, has (+1/0) shallow, under 0.01 eV from the conduction-band bottom by a hydrogen-like model.", "At a charge of +1, it has 1 Ti at 2.49 Å, 3 Bi at 2.69 to 2.82 Å and 6 O at 2.87 to 3.01 Å, where O had 3 Bi at 2.16 to 2.61 Å, 1 Ti at 2.24 Å and 6 O at 2.75 to 2.87 Å, and 2 Bi atoms have moved 0.6 to 0.7 Å away from the defect's site.", "In HSE06 some of the charge is in a band at a charge of 0, so that state is left out.", "At a charge of −1 the extra electrons spread widely from each of the search's usual starting structures that settled in PBEsol, whose conduction band lies too low. So four distorted starting structures were relaxed again at a k-point where that band lies 0.05 eV higher. None gave a settled structure with those electrons localised in the gap. A DX centre isn't ruled out.", "These further numbers aren't settled. A state at a charge of 0 isn't counted, since some of the charge is in a band. If it is counted, then by HSE06's own states, at +1 and 0, (+1/0) lies 0.09 eV inside the conduction band. The energy of so spread an electron depends on the cell. At its one k-point, the perfect crystal's lowest empty level lies 0.23 eV above the conduction-band bottom, and the electron gains up to 0.10 eV by exchange with itself.", "A shallow level's depth isn't the hybrid's own, since the model takes its mass and permittivity from the study in r²SCAN. In such a compound of Bi and Ti, HSE06's gap may be too wide as well as too narrow, and the levels' depths err with it.", "The remaining notes are on the crystal's structure and ground state.", "Without spin–orbit coupling, a wide gap in r²SCAN of an oxide of Bi is typically within about 10% of the measured edge of absorption."], "on_the_method": {"known_error": "Twenty donors' levels were 0.13 eV from measured ones on average, but the eight deeper than 0.1 eV were 0.3 off and the worst 1.2."}}, "run_times": {"this_property": ["Our DFT code, r²SCAN single point (34 atoms, 24 k-points): 19 s on 4 vCPUs (AMD EPYC).", "Our DFT code, HSE06 single point with band energies (34 atoms, 24 k-points, bands at 3 k-points): 5.1 min on 16 vCPUs (AMD EPYC).", "Our DFT code, r²SCAN single point with band energies (34 atoms, 54 k-points, bands at 4 k-points): 12 s on 16 vCPUs (AMD EPYC).", "Our DFT code, r²SCAN DFPT Γ-point phonons, permittivity and Born charges with their ground state (34 atoms, 48 k-points, further k-points of its own for the field's response): 2.9 min on 16 vCPUs (AMD EPYC).", "Our DFT code, r²SCAN DFPT Γ-point phonons with their ground state (34 atoms, 150 k-points): 6.1 min on 16 vCPUs (AMD EPYC).", "pydefect, finite-size charge corrections, 15 runs: 2 to 4 s each on 4 vCPUs, summing to 42 s.", "Its runs, timed or not, include those on the perfect crystal, and the semilocal search for the defect's structures."]}}